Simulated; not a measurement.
{"formula": "La5PtSe4", "space_group": "I4/mmm", "property": "Bader charges", "method": {"name": "r²SCAN+rVV10, with Bader's analysis of the density", "program": "our DFT code", "known_error": "In our tests on over 100 crystals, our DFT code's and VASP's mean charges of an element differed by 0.01 e in the median, and by about 0.3 e at most, in perchlorates, where our DFT code's match a calculation with all the electrons."}, "notes": ["Sites are numbered by element in the order of the structure's list, and are given only where an element's atoms differ by 0.05 e or more.", "A Bader charge is not an oxidation state: in a salt it's usually smaller, and in an alloy it also counts how the atoms share the space.", "Our own script averages the atoms' charges, and gives any maximum of the density on a bond between two like atoms of a non-metal or metalloid to those atoms.", "Electrons between the atoms, as in an electride, count as an atom's unless the density has a maximum there.", "The values leave out spin–orbit coupling."], "values": {"mean_charges_e": {"La": 1.56, "Pt": -1.82, "Se": -1.5}, "charges_of_unlike_sites_e": {"La1": 1.57, "La2": 1.53, "La3": 1.59, "Se1": -1.47, "Se2": -1.53}, "mean_basin_volumes_Å3": {"La": 23.1, "Pt": 35.0, "Se": 32.5}}, "structure": {"cell": {"a": 4.299, "c": 30.331}, "sites": [["La", "2a", 0, 0, 0], ["La", "4e", 0, 0, 0.2018], ["La", "4e", 0, 0, 0.4025], ["Pt", "2b", 0, 0, 0.5], ["Se", "4e", 0, 0, 0.1012], ["Se", "4e", 0, 0, 0.3023]], "relaxed_in": "r²SCAN+rVV10", "starting_structure": "a calculated one from the Alexandria database"}, "ground_state": {"method": "r²SCAN+rVV10", "program": "our DFT code", "energy_above_hull_meV_per_atom": 26, "magnetic_order": "none"}, "run_times": {"this_property": ["Our DFT code, r²SCAN+rVV10 single point with Bader charges (10 atoms, 324 k-points): 39 s on 4 vCPUs (AMD EPYC)."]}}